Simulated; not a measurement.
{"formula": "Pt2RhTe6", "space_group": "P-31m", "property": "optical response and colour of a metal", "method": {"name": "r²SCAN+rVV10", "program": "dft", "known_error": "In our tests on 21 metals, its reflectance near 633 nm missed the measured one by 4 percentage points in the median, but by 19 to 28 in copper, TiN and AuAl₂, and in an earlier test by 38 in VN."}, "notes": ["The spectrum is that of independent particles, without local fields or spin–orbit coupling. The free electrons' damping isn't calculated, but taken as 0.1 eV. The transitions between bands are smeared by 0.1 eV, and their lifetimes, which would smooth peaks and dips, are left out.", "A reflectance is a flat surface's at normal incidence, and the colour is that of its mirror reflection in daylight. They and ε are means over polarisations. The film is free-standing and has that mean ε, and the sunlight is AM1.5G. The sphere is far smaller than the wavelength, and a value for a range is a mean over photon energy.", "Local fields would change ε most for light polarised perpendicular to its layers.", "The lowest plasmon is taken as the first energy at which ε₁ rises through zero with an ε₂ under 2, or under 5 if that zero is sharp. The strongest peak of energy loss can lie far higher. Over 8 eV ε₁ often grazes zero, so the plasmon can be many eV wide, and another zero could have counted. Its energy hasn't been tested against measurement."], "values": {"unscreened_plasma_energy_of_free_electrons_eV": 4.02, "least_unscreened_plasma_energy_over_polarisations_eV": 3.2, "polarisation_of_plasmon_and_onset": "across c", "lowest_plasmon_eV": 19.09, "interband_onset_eV": null, "reflectance_percent": {"450 nm": 60, "550 nm": 60, "633 nm": 59, "650 nm": 59}, "permittivity_at_633_nm": {"ε1": -1.1, "ε2": 27}, "interband_ε2": {"0.5 eV": 13, "0.75 eV": 32, "1 eV": 37, "1.25 eV": 32, "1.5 eV": 31, "2 eV": 26, "3 eV": 13, "5 eV": 6.2}, "plasmonic_quality_−ε1/ε2_at_633_nm": 0.04, "colour_CIELAB": {"L*": 82, "a*": -1, "b*": -1, "C*": 1}, "sunlight_absorbed_by_an_opaque_piece_percent": 41, "daylight_through_a_10_nm_film_percent": 17, "width_of_hyperbolic_range_eV": 0.0, "absorption_of_a_small_sphere_in_water_um2_per_um3": {"400 to 700 nm": 13, "700 to 1350 nm": 3.9}, "mean_interband_ε2_from_800_to_2500_nm": 31}, "structure": {"cell": {"a": 6.955, "c": 5.287}, "sites": [["Pt", "2c", "1/3", "2/3", 0], ["Rh", "1a", 0, 0, 0], ["Te", "6k", 0.3286, 0, 0.2546]], "relaxed_in": "r²SCAN+rVV10", "starting_structure": "a guess, made by putting other elements into another crystal's structure, and relaxing or resizing it with learned potentials"}, "ground_state": {"method": "r²SCAN+rVV10", "program": "dft", "energy_above_hull_meV_per_atom": 0, "magnetic_order": "none"}, "notes_on_the_results": {"notes": ["The free electrons' plasma energy is 4.02 eV (4.4 across c and 3.2 along c). The plasmon is given for light polarised across c, where the crystal conducts best. That polarisation's ε₁ first rises through zero at 0.57 eV, but with an ε₂ of 31 that is too damped to count as a plasmon. The lowest zero that is sharp, or has little loss, is the plasmon at 19.09 eV.", "Up to 8 eV, the mean ε₂ of the transitions between bands has a local peak of 39 at 0.9 eV. For light polarised across c, the ε₂ of the transitions between bands is already over 1 at 0.3 eV, the lowest energy that is looked at, so no onset is given. A clear window, in which it stays under 1 just above the plasmon, is looked for only where the plasmon lies under 5 eV.", "At 633 nm, by axis, ε is −4.6 + 28i across c and 5.8 + 24i along c. Depending on the polarisation, it reflects 62% across c and 53% along c, a contrast of 8 points by the unrounded values.", "Between 0.5 and 5 eV, a small sphere of it in water absorbs with its most prominent peak at 3.81 eV, where its cross-section for each volume is 61 μm² per μm³ and ε is −2.4 + 5.8i for the polarisation that absorbs most. By 5 eV that cross-section has risen further, to 77. The sphere's plasmon needs ε₁ near −3.5 and a small ε₂.", "From 1.52 eV to 2.36 eV, ε₁ is negative for one polarisation and positive for another, and that is the widest of several such stretches. But to count as hyperbolic it has to be larger in size than ε₂ in both, and no such range is 0.05 eV wide. Within that stretch it comes nearest at 2.19 eV, where ε is −5.8 + 25i across c and 5.9 + 26i along c."]}, "run_times": {"this_property": ["r²SCAN+rVV10 single point with independent-particle optics (9 atoms, 324 k-points, 152 bands, k·p interpolation between the k-points): 2.0 min on 4 vCPUs (AMD EPYC)."]}}